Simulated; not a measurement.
{"formula": "BaTm2S4", "space_group": "Pnma", "property": "infrared spectrum", "method": {"name": "r²SCAN+rVV10, from the harmonic vibrations at Γ and the Born charges, with the response to a field in r²SCAN", "program": "our DFT code", "known_error": "In our tests of r²SCAN on 200 measured infrared and Raman lines of 41 crystals, half of the frequencies were within 1.6% and nine in ten within 7%, soft ones worst, but no intensity was compared with a measurement; none of those tests used our PAW files with 4f in the core."}, "notes": ["By symmetry, the optical modes are 14Ag + 7B1g + 14B2g + 7B3g, seen in Raman spectra alone; 13B1u + 6B2u + 13B3u, seen in infrared spectra alone; and 7Au, seen in neither.", "Only a few kinds of bond are examined in naming a mode's motion, so it may also stretch others.", "The lines are at their harmonic, transverse frequencies. Stability away from Γ wasn't calculated. Intensities are areas, averaged over directions and for a mole of the formula as it's written. A relative one has the largest as 100, and is null where symmetry forbids the line. Brackets give the direction of the field that is absorbed. Only the main shares of the kinetic energy are given.", "The remaining notes are on the crystal's structure and ground state.", "Tm is calculated as trivalent, with its 4f electrons held in the core, so their moment and levels are left out. Its PAW file is pslibrary's, regenerated with an added f projector that was set by agreement with VASP.", "Tm's empty 4f level may really lie below the conduction band, and narrow the gap.", "The gap in r²SCAN+rVV10 is usually too narrow, unless a real 4f level lies inside it."], "values": {"infrared_active_lines": 32, "strongest_line_cm-1": 191, "its_intensity_km_per_mol": 1090, "total_intensity_km_per_mol": 3121, "highest_polar_longitudinal_frequency_cm-1": 337, "lines": [{"frequency_cm-1": 46, "symmetry": "Ag", "relative_intensity": null, "raman_active": true, "kinetic_energy": "Tm 63%, Ba 21%, S 16%"}, {"frequency_cm-1": 49, "symmetry": "Au", "relative_intensity": null, "raman_active": false, "kinetic_energy": "Tm 71%, S 15%"}, {"frequency_cm-1": 50, "symmetry": "B3u (∥ a)", "relative_intensity": 0, "raman_active": false, "kinetic_energy": "Tm 59%, Ba 24%, S 17%"}, {"frequency_cm-1": 52, "symmetry": "Au", "relative_intensity": null, "raman_active": false, "kinetic_energy": "Tm 86%"}, {"frequency_cm-1": 54, "symmetry": "B1u (∥ c)", "relative_intensity": 0, "raman_active": false, "kinetic_energy": "Tm 62%, Ba 23%, S 15%"}, {"frequency_cm-1": 58, "symmetry": "B1g", "relative_intensity": null, "raman_active": true, "kinetic_energy": "Tm 66%, Ba 22%"}, {"frequency_cm-1": 58, "symmetry": "B3u (∥ a)", "relative_intensity": 0, "raman_active": false, "kinetic_energy": "Tm 63%, Ba 19%, S 18%"}, {"frequency_cm-1": 61, "symmetry": "B2u (∥ b)", "relative_intensity": 0, "raman_active": false, "kinetic_energy": "Tm 89%"}, {"frequency_cm-1": 66, "symmetry": "B3g", "relative_intensity": null, "raman_active": true, "kinetic_energy": "Tm 88%"}, {"frequency_cm-1": 67, "symmetry": "B3g", "relative_intensity": null, "raman_active": true, "kinetic_energy": "Tm 61%, Ba 30%"}, {"frequency_cm-1": 68, "symmetry": "B2g", "relative_intensity": null, "raman_active": true, "kinetic_energy": "Tm 62%, Ba 30%"}, {"frequency_cm-1": 71, "symmetry": "B1g", "relative_intensity": null, "raman_active": true, "kinetic_energy": "Tm 77%"}, {"frequency_cm-1": 73, "symmetry": "B1u (∥ c)", "relative_intensity": 0, "raman_active": false, "kinetic_energy": "Tm 67%, Ba 23%"}, {"frequency_cm-1": 73, "symmetry": "Ag", "relative_intensity": null, "raman_active": true, "kinetic_energy": "Ba 68%, Tm 24%"}, {"frequency_cm-1": 78, "symmetry": "Au", "relative_intensity": null, "raman_active": false, "kinetic_energy": "Ba 83%"}, {"frequency_cm-1": 78, "symmetry": "B2g", "relative_intensity": null, "raman_active": true, "kinetic_energy": "Tm 62%, Ba 30%"}, {"frequency_cm-1": 79, "symmetry": "B3g", "relative_intensity": null, "raman_active": true, "kinetic_energy": "Ba 64%, Tm 33%"}, {"frequency_cm-1": 80, "symmetry": "B1g", "relative_intensity": null, "raman_active": true, "kinetic_energy": "Ba 62%, Tm 37%"}, {"frequency_cm-1": 83, "symmetry": "Ag", "relative_intensity": null, "raman_active": true, "kinetic_energy": "Tm 53%, Ba 41%"}, {"frequency_cm-1": 83, "symmetry": "B2u (∥ b)", "relative_intensity": 0, "raman_active": false, "kinetic_energy": "Ba 73%, Tm 27%"}, {"frequency_cm-1": 93, "symmetry": "B2g", "relative_intensity": null, "raman_active": true, "kinetic_energy": "Ba 41%, Tm 41%, S 19%"}, {"frequency_cm-1": 96, "symmetry": "B1u (∥ c)", "relative_intensity": 0, "raman_active": false, "kinetic_energy": "Tm 80%, S 17%"}, {"frequency_cm-1": 97, "symmetry": "B3u (∥ a)", "relative_intensity": 0, "raman_active": false, "kinetic_energy": "Tm 64%, Ba 23%"}, {"frequency_cm-1": 108, "symmetry": "Ag", "relative_intensity": null, "raman_active": true, "kinetic_energy": "Tm 93%"}, {"frequency_cm-1": 111, "symmetry": "B1u (∥ c)", "relative_intensity": 2, "raman_active": false, "kinetic_energy": "Ba 76%, Tm 22%"}, {"frequency_cm-1": 114, "symmetry": "B3u (∥ a)", "relative_intensity": 3, "raman_active": false, "kinetic_energy": "Ba 64%, Tm 31%"}, {"frequency_cm-1": 117, "symmetry": "B2g", "relative_intensity": null, "raman_active": true, "kinetic_energy": "Ba 69%, Tm 25%"}, {"frequency_cm-1": 123, "symmetry": "B2g", "relative_intensity": null, "raman_active": true, "kinetic_energy": "Tm 80%"}, {"frequency_cm-1": 130, "symmetry": "Ag", "relative_intensity": null, "raman_active": true, "kinetic_energy": "Tm 59%, Ba 32%"}, {"frequency_cm-1": 132, "symmetry": "B3u (∥ a)", "relative_intensity": 0, "raman_active": false, "kinetic_energy": "Tm 49%, Ba 42%"}, {"frequency_cm-1": 133, "symmetry": "B1u (∥ c)", "relative_intensity": 1, "raman_active": false, "kinetic_energy": "Ba 51%, Tm 41%"}, {"frequency_cm-1": 135, "symmetry": "B2g", "relative_intensity": null, "raman_active": true, "kinetic_energy": "Tm 83%"}, {"frequency_cm-1": 146, "symmetry": "Ag", "relative_intensity": null, "raman_active": true, "kinetic_energy": "Tm 48%, Ba 32%, S 20%"}, {"frequency_cm-1": 155, "symmetry": "B2g", "relative_intensity": null, "raman_active": true, "kinetic_energy": "S 89%"}, {"frequency_cm-1": 157, "symmetry": "B1u (∥ c)", "relative_intensity": 3, "raman_active": false, "kinetic_energy": "S 98%"}, {"frequency_cm-1": 161, "symmetry": "B3u (∥ a)", "relative_intensity": 20, "raman_active": false, "kinetic_energy": "S 87%"}, {"frequency_cm-1": 164, "symmetry": "Ag", "relative_intensity": null, "raman_active": true, "kinetic_energy": "S 87%"}, {"frequency_cm-1": 180, "symmetry": "B3u (∥ a)", "relative_intensity": 0, "raman_active": false, "kinetic_energy": "S 85%"}, {"frequency_cm-1": 185, "symmetry": "B1u (∥ c)", "relative_intensity": 51, "raman_active": false, "kinetic_energy": "S 80%, Tm 18%"}, {"frequency_cm-1": 185, "symmetry": "Ag", "relative_intensity": null, "raman_active": true, "kinetic_energy": "S 78%, Tm 22%"}, {"frequency_cm-1": 191, "symmetry": "B2u (∥ b)", "relative_intensity": 100, "raman_active": false, "kinetic_energy": "S 79%, Tm 17%", "motion": "stretches Tm–S"}, {"frequency_cm-1": 197, "symmetry": "Au", "relative_intensity": null, "raman_active": false, "kinetic_energy": "S 85%", "motion": "stretches Tm–S"}, {"frequency_cm-1": 200, "symmetry": "B1g", "relative_intensity": null, "raman_active": true, "kinetic_energy": "S 88%", "motion": "stretches Tm–S"}, {"frequency_cm-1": 201, "symmetry": "Au", "relative_intensity": null, "raman_active": false, "kinetic_energy": "S 88%", "motion": "stretches Tm–S"}, {"frequency_cm-1": 205, "symmetry": "B3g", "relative_intensity": null, "raman_active": true, "kinetic_energy": "S 92%", "motion": "stretches Tm–S"}, {"frequency_cm-1": 210, "symmetry": "B2u (∥ b)", "relative_intensity": 0, "raman_active": false, "kinetic_energy": "S 90%", "motion": "stretches Tm–S"}, {"frequency_cm-1": 212, "symmetry": "B1u (∥ c)", "relative_intensity": 4, "raman_active": false, "kinetic_energy": "S 82%, Tm 18%", "motion": "stretches Tm–S"}, {"frequency_cm-1": 213, "symmetry": "B3u (∥ a)", "relative_intensity": 38, "raman_active": false, "kinetic_energy": "S 87%", "motion": "stretches Tm–S"}, {"frequency_cm-1": 213, "symmetry": "B2g", "relative_intensity": null, "raman_active": true, "kinetic_energy": "S 87%"}, {"frequency_cm-1": 216, "symmetry": "B3g", "relative_intensity": null, "raman_active": true, "kinetic_energy": "S 90%", "motion": "stretches Tm–S"}, {"frequency_cm-1": 219, "symmetry": "B2u (∥ b)", "relative_intensity": 1, "raman_active": false, "kinetic_energy": "S 99%", "motion": "stretches Tm–S"}, {"frequency_cm-1": 220, "symmetry": "B1g", "relative_intensity": null, "raman_active": true, "kinetic_energy": "S 93%", "motion": "stretches Tm–S"}, {"frequency_cm-1": 223, "symmetry": "Au", "relative_intensity": null, "raman_active": false, "kinetic_energy": "S 96%", "motion": "stretches Tm–S"}, {"frequency_cm-1": 227, "symmetry": "Ag", "relative_intensity": null, "raman_active": true, "kinetic_energy": "S 93%", "motion": "stretches Tm–S"}, {"frequency_cm-1": 227, "symmetry": "B2g", "relative_intensity": null, "raman_active": true, "kinetic_energy": "S 90%", "motion": "stretches Tm–S"}, {"frequency_cm-1": 230, "symmetry": "B3u (∥ a)", "relative_intensity": 17, "raman_active": false, "kinetic_energy": "S 84%, Tm 16%", "motion": "stretches Tm–S"}, {"frequency_cm-1": 230, "symmetry": "Au", "relative_intensity": null, "raman_active": false, "kinetic_energy": "S 99%", "motion": "stretches Tm–S"}, {"frequency_cm-1": 231, "symmetry": "B2u (∥ b)", "relative_intensity": 2, "raman_active": false, "kinetic_energy": "S 99%", "motion": "stretches Tm–S"}, {"frequency_cm-1": 233, "symmetry": "B2g", "relative_intensity": null, "raman_active": true, "kinetic_energy": "S 98%", "motion": "stretches Tm–S"}, {"frequency_cm-1": 234, "symmetry": "Ag", "relative_intensity": null, "raman_active": true, "kinetic_energy": "S 96%", "motion": "stretches Tm–S"}, {"frequency_cm-1": 234, "symmetry": "B3g", "relative_intensity": null, "raman_active": true, "kinetic_energy": "S 99%", "motion": "stretches Tm–S"}, {"frequency_cm-1": 235, "symmetry": "B1g", "relative_intensity": null, "raman_active": true, "kinetic_energy": "S 97%", "motion": "stretches Tm–S"}, {"frequency_cm-1": 238, "symmetry": "B1g", "relative_intensity": null, "raman_active": true, "kinetic_energy": "S 100%", "motion": "stretches Tm–S"}, {"frequency_cm-1": 239, "symmetry": "B3g", "relative_intensity": null, "raman_active": true, "kinetic_energy": "S 98%", "motion": "stretches Tm–S"}, {"frequency_cm-1": 239, "symmetry": "B1u (∥ c)", "relative_intensity": 30, "raman_active": false, "kinetic_energy": "S 92%", "motion": "stretches Tm–S"}, {"frequency_cm-1": 251, "symmetry": "B1u (∥ c)", "relative_intensity": 1, "raman_active": false, "kinetic_energy": "S 91%", "motion": "stretches Tm–S"}, {"frequency_cm-1": 256, "symmetry": "Ag", "relative_intensity": null, "raman_active": true, "kinetic_energy": "S 93%", "motion": "stretches Tm–S"}, {"frequency_cm-1": 262, "symmetry": "B3u (∥ a)", "relative_intensity": 5, "raman_active": false, "kinetic_energy": "S 95%", "motion": "stretches Tm–S"}, {"frequency_cm-1": 265, "symmetry": "B2g", "relative_intensity": null, "raman_active": true, "kinetic_energy": "S 95%", "motion": "stretches Tm–S"}, {"frequency_cm-1": 270, "symmetry": "Ag", "relative_intensity": null, "raman_active": true, "kinetic_energy": "S 96%", "motion": "stretches Tm–S"}, {"frequency_cm-1": 278, "symmetry": "B3u (∥ a)", "relative_intensity": 1, "raman_active": false, "kinetic_energy": "S 94%", "motion": "stretches Tm–S"}, {"frequency_cm-1": 284, "symmetry": "B1u (∥ c)", "relative_intensity": 2, "raman_active": false, "kinetic_energy": "S 89%", "motion": "stretches Tm–S"}, {"frequency_cm-1": 294, "symmetry": "B2g", "relative_intensity": null, "raman_active": true, "kinetic_energy": "S 93%", "motion": "stretches Tm–S"}, {"frequency_cm-1": 296, "symmetry": "Ag", "relative_intensity": null, "raman_active": true, "kinetic_energy": "S 98%", "motion": "stretches Tm–S"}, {"frequency_cm-1": 303, "symmetry": "B1u (∥ c)", "relative_intensity": 0, "raman_active": false, "kinetic_energy": "S 96%", "motion": "stretches Tm–S"}, {"frequency_cm-1": 309, "symmetry": "B3u (∥ a)", "relative_intensity": 0, "raman_active": false, "kinetic_energy": "S 86%", "motion": "stretches Tm–S"}, {"frequency_cm-1": 311, "symmetry": "B2g", "relative_intensity": null, "raman_active": true, "kinetic_energy": "S 95%", "motion": "stretches Tm–S"}, {"frequency_cm-1": 325, "symmetry": "B3u (∥ a)", "relative_intensity": 0, "raman_active": false, "kinetic_energy": "S 99%", "motion": "stretches Tm–S"}, {"frequency_cm-1": 326, "symmetry": "B1u (∥ c)", "relative_intensity": 3, "raman_active": false, "kinetic_energy": "S 96%", "motion": "stretches Tm–S"}, {"frequency_cm-1": 331, "symmetry": "Ag", "relative_intensity": null, "raman_active": true, "kinetic_energy": "S 96%", "motion": "stretches Tm–S"}, {"frequency_cm-1": 334, "symmetry": "B2g", "relative_intensity": null, "raman_active": true, "kinetic_energy": "S 94%", "motion": "stretches Tm–S"}]}, "structure": {"cell": {"a": 12.129, "b": 3.967, "c": 14.312}, "sites": [["Ba", "4c", 0.2415, 0.25, 0.1628], ["Tm", "4c", 0.0655, 0.25, 0.3916], ["Tm", "4c", 0.079, 0.25, 0.899], ["S", "4c", 0.0819, 0.25, 0.5764], ["S", "4c", 0.2933, 0.25, 0.8405], ["S", "4c", 0.3771, 0.25, 0.5232], ["S", "4c", 0.4768, 0.25, 0.283]], "relaxed_in": "r²SCAN+rVV10", "starting_structure": "a calculated one from the Materials Project"}, "ground_state": {"method": "r²SCAN+rVV10", "program": "our DFT code", "energy_above_hull_meV_per_atom": 0, "magnetic_order_without_4f_moments": "none"}, "notes_on_the_results": {"notes": ["The Born charges, as means over directions and each element's atoms, are 2.71 for Ba, 3.78 for Tm and −2.57 for S. A line's dipole needn't follow from the mean Born charges, since their principal values run from −3.37 to −1.91 for S."]}, "run_times": {"this_property": ["Our DFT code, r²SCAN+rVV10 finite-difference Γ-point phonons with their ground state (28 atoms, 24 k-points): 16 min on 16 vCPUs (AMD EPYC).", "Our DFT code, r²SCAN DFPT permittivity and Born charges with their ground state (28 atoms, 24 k-points, 160-point k-mesh for the field's response in a reduced basis): 10 min on 16 vCPUs (AMD EPYC).", "Together these used 7.1 vCPU-hours."]}}